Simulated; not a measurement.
{"formula": "LaInO3", "space_group": "R-3c", "property": "orbital make-up of the electronic states", "method": {"name": "r²SCAN, with Löwdin's projections of the states", "program": "our DFT code", "known_error": "In our tests on 61 crystals, our DFT code and VASP agreed within 0.05 eV on a centre and 1 point on a share nine times in ten, but another choice of orbitals often changes a share by 10 to 60% of itself, and typically moves a centre by 0.1 eV, or by 0.3 for an early metal's d and 0.7 for a metal's p."}, "notes": ["Our DFT code projects the states on free atoms' orbitals, made orthogonal by Löwdin's method, and our own script averages over energy, so counts and shares are approximate.", "A shell's centre is the mean energy of the middle 80% of its filled states, over all its element's atoms, and its marks are the means around their 10% and 90% points. Its count includes its share of the bonds, so a formally empty shell has one too.", "What a shell has below the lowest energy that is counted, as in the 2s bands of N, O and F, is left out, so its count can be short.", "Energies are from the valence-band top, and states are counted down to −12 eV, or −17 for In 5s. A shell may have gaps between its marks, so its centre is a mean and needn't be a level. Weight in a distant band can pull a mark far out, and the centre too.", "The shares of the highest filled and the lowest empty state are means over any states that are degenerate with them. Those within 0.3 eV can differ, since a flatter band nearby can outweigh that state.", "The d shell of La is wide enough to take in part of the neighbours' states, so its weight in the filled states can be too high.", "The f shell of La is empty in the free atom, so its count is mixed in from other states, and its weight in the filled states depends much on the projection.", "These states are calculated without spin–orbit coupling, which would split In 5p.", "The remaining notes are on the crystal's structure and ground state.", "The gap in r²SCAN is typically 20 to 30% too narrow, by our tests."], "caution": "Some of these results are doubtful; see the notes after them.", "structure": {"cell": {"a": 5.891, "c": 14.05}, "sites": [["La", "6a", 0, 0, 0.25], ["In", "6b", 0, 0, 0], ["O", "18e", 0.3977, 0, 0.25]], "relaxed_in": "r²SCAN", "starting_structure": "a guess, made by putting other elements into a known structure and scaling its cell"}, "values": {"filled_shells": {"La 5d": {"electrons_per_atom": 1.2, "centre_eV": -2.14, "lower_mark_eV": -4.2, "upper_mark_eV": -0.9}, "La 4f": {"electrons_per_atom": 0.2, "centre_eV": -1.45, "lower_mark_eV": -3.4, "upper_mark_eV": -0.5}, "In 5s": {"electrons_per_atom": 0.5, "centre_eV": -4.84, "lower_mark_eV": -6.8, "upper_mark_eV": -2.7}, "In 5p": {"electrons_per_atom": 0.7, "centre_eV": -2.83, "lower_mark_eV": -4.3, "upper_mark_eV": -1.4}, "O 2p": {"electrons_per_atom": 4.9, "centre_eV": -1.65, "lower_mark_eV": -3.8, "upper_mark_eV": -0.5}}, "shares_within_0.3_eV_of_the_valence_band_top_percent": {"O 2p": 91, "La 5d": 1, "La 4f": 1, "the rest": 6}, "shares_within_0.3_eV_of_the_conduction_band_bottom_percent": {"In 5s": 35, "O 2p": 14, "La 5d": 2, "La 4f": 2, "In 5p": 1, "the rest": 46}, "shares_of_the_highest_filled_state_percent": {"O 2p": 91, "La 5d": 1, "the rest": 7}, "shares_of_the_lowest_empty_state_percent": {"In 5s": 34, "O 2p": 13, "La 4f": 1, "the rest": 51}}, "ground_state": {"method": "r²SCAN", "program": "our DFT code", "energy_above_hull_meV_per_atom": 40, "magnetic_order": "none"}, "notes_on_the_results": {"notes": ["The rest of the states lies in shells that aren't named, such as most elements' outer s, or in no orbital, as between the atoms. At the conduction-band bottom it is so large that the named shells are a poor description. Most metals' empty p shells aren't projected on, so their neighbours' counts and shares take in part of that weight.", "The remaining notes are on the crystal's structure and ground state.", "The crystal lies 40 meV per atom above another structure of this formula, a measured one (COD 2013696) in space group Pnma."]}, "run_times": {"this_property": ["Our DFT code, r²SCAN single point with density of states (10 atoms, 6×6×6 k-mesh, 12×12×12 k-mesh for the density of states): 12 s on 16 vCPUs (AMD EPYC)."]}}